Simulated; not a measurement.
{"formula": "VTeS2", "space_group": "P2/m", "property": "magnetic moments under pressure", "method": {"name": "r²SCAN+rVV10, from cells of slightly less and more volume with the shape and atoms relaxed, at 0 K", "program": "dft", "known_error": "In our tests of r²SCAN on three strongly magnetic metals, the net moment's fall with pressure was within 12% of the measured one in two of them, but three times too small in YFe₂, and in 29 crystals whose d ln m/d ln V was 1 or more, another meta-GGA found no magnetic order in half, and typically differed by a factor of two in the rest."}, "notes": ["Its molecules, chains or layers are only weakly bound to one another, so the modulus, and any slope per GPa, is rough.", "The values leave out spin–orbit coupling.", "The remaining notes are on the crystal's structure and ground state.", "Without a U, r²SCAN+rVV10 can turn an insulating sulfide or selenide with moments into a metal, as r²SCAN did GaV₄S₈ in our tests, though most such metals had no gap in HSE06 either.", "r²SCAN+rVV10 can give a metal moments that are too large, or that the real one lacks, and can choose the wrong order."], "caution": "The crystal's structure or ground state is in some doubt; see the notes after the results.", "structure": {"cell": {"a": 5.606, "b": 3.176, "c": 10.17, "beta": 99.29}, "sites": [["V", "1a", 0, 0, 0], ["V", "1e", 0.5, 0.5, 0], ["Te", "2m", 0.2485, 0, 0.5514], ["S", "2m", 0.3732, 0, 0.144], ["S", "2n", 0.1248, 0.5, 0.856]], "relaxed_in": "r²SCAN+rVV10", "starting_structure": "a calculated one from the Alexandria database"}, "values": {"log_moment_slope_with_log_volume": 2.27, "hydrostatic_bulk_modulus_GPa": 23.1}, "ground_state": {"method": "r²SCAN+rVV10", "program": "dft", "energy_above_hull_meV_per_atom": 66, "magnetic_order": "ferromagnetic", "kind_of_order_is_decided_in_this_method": false}, "notes_on_the_results": {"notes": ["With 2% less and more volume (steps of 0.02 in ln V), and the shape and atoms relaxed, in the same magnetic order, the pressure changes by +0.49 and −0.43 GPa, which is a bulk modulus of 23.1 GPa. Each 1% of volume changes a by 0.12%, b by 0.14% and c by 0.74%, and the angles too.", "The integral of the spin density's size, which is 0.34 μB per atom, changes by −5.50% when squeezed and by +3.56% when stretched, so d ln m/d ln V is 2.27. The net moment changes by −0.047 and +0.028 μB per formula unit.", "The remaining notes are on the crystal's structure and ground state.", "The magnetic order is undecided, since the lowest states are too close to rank with confidence."]}, "run_times": {"this_property": ["r²SCAN+rVV10 relaxation in a fixed cell, 9 runs (8 atoms, 504 k-points, spin-polarised): from 24 s (2 steps) to 71 s (5 steps) on 16 vCPUs (AMD EPYC), summing to 6.3 min."]}}